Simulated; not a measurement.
{"formula": "VFe2Ir", "space_group": "P4/mmm", "property": "electric field gradients and quadrupole couplings", "method": {"name": "r²SCAN", "program": "dft", "known_error": "These runs use the DFT code's usual PAW data, as the ground state did."}, "notes": ["The gradients are for atoms at rest. Vzz is the tensor's principal value of largest size. A coupling is the size of eQVzz/h, for the isotope's tabulated quadrupole moment Q (Stone, IAEA, INDC(NDS)-0833, 2021).", "Spin–orbit coupling is left out, which can move the gradients at and beside Ir. In our tests it moved some heavy elements' by next to nothing, and Bi's in Bi₂Se₃ by over half.", "The gradients are those of the magnetic state, whose order, uneven filling of the orbitals or slight distortion can give a site a gradient or an asymmetry that the structure's symmetry forbids. Where it makes a site's atoms differ, the largest is given. An NQR line leaves out the hyperfine field of that order, which would split it.", "The remaining notes are on the crystal's structure and ground state.", "r²SCAN puts the magnetic metals Cr, Fe and Co too low in energy beside many of their compounds, so one that has been made can seem unstable, most of all where that element is among its competing phases.", "r²SCAN can give a metal moments that are too large, or that the real one lacks, and can choose the wrong order."], "caution": "Some of these results are doubtful; see the notes after them.", "structure": {"cell": {"a": 3.707, "c": 3.738}, "sites": [["V", "1a", 0, 0, 0], ["Fe", "2e", 0, 0.5, 0.5], ["Ir", "1c", 0.5, 0.5, 0]], "relaxed_in": "r²SCAN", "starting_structure": "a calculated one from the Alexandria database"}, "values": {"sites": {"V": {"Vzz_1e21_V_per_m2": 1.18, "asymmetry": 0.0, "isotope": "51V", "quadrupole_coupling_size_MHz": 1.49, "highest_NQR_line_MHz": 0.318}, "Fe": {"Vzz_1e21_V_per_m2": 0.77, "asymmetry": 0.74}, "Ir": {"Vzz_1e21_V_per_m2": -9.04, "asymmetry": 0.0, "Vzz_axis": "along c", "isotope": "191Ir", "quadrupole_coupling_size_MHz": 178, "highest_NQR_line_MHz": 89.1}}}, "ground_state": {"method": "r²SCAN", "program": "dft", "energy_above_hull_meV_per_atom": 76, "magnetic_order": "ferrimagnetic"}, "notes_on_the_results": {"notes": ["By Löwdin's projections in the DFT code, Ir's d orbitals hold 8.11 electrons, and dxy + dx²−y² − (dxz + dyz)/2 − dz² is −0.04, with z along the axis of Vzz. These counts move charge from anions to cations, so they compare only between sites with like neighbours, and to about 0.03 electron. A positive imbalance makes Vzz more positive, but uneven p orbitals, which aren't counted, often outweigh it.", "The gradient at Ir is less sure than the known error says.", "At V and Fe, a coarser mesh of k-points may change the gradient by up to a quarter, or by 0.04 × 10²¹ V/m² where it is small."]}, "run_times": {"this_property": ["r²SCAN single point with electric field gradients (4 atoms, 18,522 k-points, spin-polarised): 5.9 min on 4 vCPUs (Intel Xeon).", "r²SCAN single point with electric field gradients on a coarser k-mesh as a check (4 atoms, 7,260 k-points, spin-polarised): 70 s on 4 vCPUs (Intel Xeon).", "r²SCAN single point (4 atoms, 3,888 k-points, spin-polarised): 78 s on 4 vCPUs (AMD EPYC).", "Together these used 34 vCPU-minutes."]}}